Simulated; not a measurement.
{"formula": "ScHfCS", "space_group": "P-3m1", "property": "relaxed structure and formation energy", "method": {"name": "r²SCAN", "program": "dft", "known_error": "On compounds other than oxides and halides in our tests, it missed measured formation enthalpies by 0.06 eV per atom and volumes by 1.6% on average. Its competing phases and elements may have used any of our builds. Put on one zero, their energies agreed within 0.13 meV per atom in nine of ten, but about one magnetic run in fifty ended in another state."}, "notes": ["A learned potential took the relaxation's first steps, and DFT finished it. No distortion of lower symmetry was looked for, except any that an order of spins or orbitals brings, so the crystal may be unstable against one.", "The values with spin–orbit coupling rest on a further run, with no atom moved. All the others leave it out.", "The hull is built from a list of measured and predicted phases of these elements, in the same method. Most of those were relaxed by a learned potential and then loosely by DFT, which in a few left the potential's cell as it was.", "In our tests the cohesive energies of 22 transition metals missed by 0.4 eV per atom on average, and a compound carries its elements' errors in proportion.", "The states at the Fermi level are averaged over about 0.1 eV.", "A label such as C1 counts that element's sites, in the structure's order.", "Our list of phases has no other structure of this formula, so none was compared."], "structure": {"cell": {"a": 3.412, "c": 11.99}, "sites": [["Sc", "2d", "1/3", "2/3", 0.1007], ["Hf", "2d", "1/3", "2/3", 0.4002], ["C", "1a", 0, 0, 0], ["C", "1b", 0, 0, 0.5], ["S", "2d", "1/3", "2/3", 0.7467]], "relaxed_in": "r²SCAN", "before_relaxation": {"source": "a calculated one from the Open Quantum Materials Database", "space_group": "P-3m1", "cell": {"a": 3.413, "c": 12.018}, "sites": [["Sc", "2d", "1/3", "2/3", 0.1008], ["Hf", "2d", "1/3", "2/3", 0.3997], ["C", "1a", 0, 0, 0], ["C", "1b", 0, 0, 0.5], ["S", "2d", "1/3", "2/3", 0.7466]]}}, "values": {"formation_energy_eV_per_atom": -1.523, "energy_above_hull_meV_per_atom": 82, "cohesive_energy_eV_per_atom": 6.76, "band_gap_eV": 0.0, "states_at_fermi_level_per_eV_per_atom": 0.22, "unenhanced_sommerfeld_coefficient_mJ_per_K2_per_mol_of_atoms": 0.52, "density_g_per_cm3": 7.35, "volume_Å3_per_atom": 15.11, "magnetic_order": "none", "formation_energy_with_spin_orbit_eV_per_atom": -1.521, "band_gap_with_spin_orbit_eV": 0.0, "states_at_fermi_level_with_spin_orbit_per_eV_per_atom": 0.22, "dimensions_of_bonding": 3, "is_polar": false, "nearest_neighbours_Å": {"Hf–C": 2.3, "Sc–C": 2.31, "Hf–S": 2.64}, "neighbours": {"Sc": "3 C at 2.31 Å, 3 S at 2.69 Å, 9 Sc (3 at 3.12 and 6 at 3.41 Å) and 1 Hf at 3.59 Å [ScC₃S₃ octahedron, angles 79 to 95°]", "Hf": "3 C at 2.30 Å, 3 S at 2.64 Å, 9 Hf (3 at 3.10 and 6 at 3.41 Å) and 1 Sc at 3.59 Å [HfC₃S₃ octahedron, angles 80 to 95°]", "C1": "6 Sc at 2.31 Å", "C2": "6 Hf at 2.30 Å", "S": "3 Hf at 2.64 Å and 3 Sc at 2.69 Å"}, "lowest_mixture_of_other_formulas": [{"formula": "HfC", "space_group": "Fm-3m", "share_of_atoms": 0.5, "formation_energy_eV_per_atom": -1.086, "structure_is_from": "the Materials Project"}, {"formula": "ScS", "space_group": "P6_3/mmc", "share_of_atoms": 0.5, "formation_energy_eV_per_atom": -2.123, "structure_is_by_analogy": true}], "energy_above_that_mixture_meV_per_atom": 82}, "notes_on_the_results": {"notes": ["Through its 3 C and 3 S, Sc shares a face with 1 Hf, edges with 9 Sc, and corners with 3 Sc (Sc–C–Sc 180°) and 6 Hf. Through its 3 C and 3 S, Hf shares a face with 1 Sc, edges with 9 Hf, and corners with 6 Sc and 3 Hf (Hf–C–Hf 180°).", "The formation energy is relative to hcp Sc (ferromagnetic in r²SCAN, unlike the real metal; the moments lower that metal by about 40 meV per Sc atom), hcp Hf, graphite and orthorhombic S₈.", "No lower state came from starting with parallel spins.", "Its electrons could fill whole bands, but these overlap the next by at least 1.00 eV."]}, "run_times": {"relaxation_and_ground_state": ["The learned potential PET-MAD, first guess at the structure, which DFT may not use (8 atoms): 10 s on 4 vCPUs (AMD EPYC).", "r²SCAN single point, 5 runs (8 atoms): from 4 s (300 k-points, light settings) to 11 s (98 k-points, spin-polarised) on 4 vCPUs, summing to 40 s.", "r²SCAN relaxation (8 atoms, 363 k-points, 6 steps): 19 s on 4 vCPUs (Intel Xeon).", "r²SCAN relaxation (8 atoms, 972 k-points, 5 steps): 14 s on 16 vCPUs (Intel Xeon).", "r²SCAN single point with band energies (8 atoms, 450 k-points, bands at 246 k-points): 25 s on 16 vCPUs (AMD EPYC).", "r²SCAN single point with density of states (8 atoms, 225 k-points, 1,800-point k-mesh for the density of states): 16 s on 4 vCPUs (AMD EPYC).", "r²SCAN+SOC single point with density of states (8 atoms, 225 k-points, 1,800-point k-mesh for the density of states): 26 s on 16 vCPUs (Intel Xeon).", "Together these used 23 vCPU-minutes."]}}